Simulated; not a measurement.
{"formula": "AuVO4", "space_group": "Cc", "property": "effective masses", "method": {"name": "r²SCAN+rVV10 without spin–orbit coupling or phonons, as the bare bands' conductivity masses, averaged over each edge's carriers at 300 K", "program": "The DFT code and BoltzTraP2 26.3.1", "known_error": "We have no test on the edges of a gap that may lie between d levels, whose masses depend strongly on the functional."}, "notes": ["A carrier's mass is the harmonic mean over directions.", "The distance to the next band is the least at one k-point, among the states within 0.1 eV of the edge.", "Spin–orbit coupling on its heavy atoms can change the masses markedly.", "Coordinates of k are in the reciprocal axes of the conventional cell.", "The remaining notes are on the crystal's structure and ground state.", "In our tests on compounds of Rh, Ir, Pd, Pt or Au with oxygen or a halogen, the gap in r²SCAN+rVV10 was typically 30 to 50% narrower than HSE06's, which may itself be too wide.", "With spin–orbit coupling a gap in r²SCAN+rVV10 is usually too narrow, so it needn't be nearer the real one than the gap without."], "structure": {"cell": {"a": 5.726, "b": 10.612, "c": 6.182, "beta": 106.97}, "sites": [["Au", "4a", 0, 0.1321, 0], ["V", "4a", 0.0937, 0.3377, 0.6253], ["O", "4a", 0.1041, 0.1894, 0.7401], ["O", "4a", 0.147, 0.3222, 0.3639], ["O", "4a", 0.3435, 0.0819, 0.1454], ["O", "4a", 0.3622, 0.4174, 0.7546]], "relaxed_in": "r²SCAN+rVV10", "starting_structure": "a calculated one from the Alexandria database"}, "values": {"electron_mass_mₑ": 2.1, "electron_masses_by_direction_mₑ": {"at 8° from the normal to the bc plane": 0.9, "at 8° from c": 4.0, "along b": 23}, "electron_mass_within_layers_mₑ": 1.5, "electron_density_of_states_mass_mₑ": 5.3, "effective_density_of_conduction_states_at_300_K_per_cm3": 3e+20, "conduction_bottom_at": "near k = (0.51, 0, −0.59)", "distance_to_the_next_conduction_band_eV": 0.3, "hole_mass_mₑ": 2.5, "hole_masses_by_direction_mₑ": {"at 4° from a": 1.2, "along b": 4.6, "at 4° from the normal to the ab plane": 7.6}, "hole_mass_within_layers_mₑ": 2.1, "hole_density_of_states_mass_mₑ": 4.9, "effective_density_of_valence_states_at_300_K_per_cm3": 2.7e+20, "valence_top_at": "near k = (0, 0.41, 0)", "distance_to_the_next_valence_band_eV": 0.0}, "ground_state": {"method": "r²SCAN+rVV10", "program": "dft", "energy_above_hull_meV_per_atom": 137, "magnetic_order": "none"}, "run_times": {"this_property": ["r²SCAN+rVV10 single point with band energies, 5 runs (12 atoms, 60 k-points): from 10 s (bands at 261 k-points) to 19 s (bands at 292 k-points) on 16 vCPUs (AMD EPYC), summing to 66 s.", "r²SCAN+rVV10 single point with band energies (12 atoms, 60 k-points, bands at 2 k-points): 10 s on 4 vCPUs (AMD EPYC).", "BoltzTraP2, band interpolation and Boltzmann transport (12 atoms, 7 bands, 607 irreducible k-points): 8 s on 4 vCPUs (AMD EPYC).", "Together these used 19 vCPU-minutes."]}}